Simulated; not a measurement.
{"series": "Responses to fields and strains: AlN with n Sr on cation sites and n Ge on cation sites, in a cell of 48 formula units, stress-free", "what_changes": "the number n", "about": "These values are gathered from the members' own records, and the series may have further members that aren't given here. A pair of members is compared in the methods that have both. The methods disagree on it if two put it in opposite orders, each by more than any stated margin, and it's otherwise too close to tell if one is within that margin. Signs are counted likewise. A percentage is null where the mean size is within the margin. Agreement between methods doesn't show that they're right.", "quantities": [{"quantity": "the wurtzite phase's static permittivity along c", "methods_and_checks": ["DFT, for one domain at 0 K, from structures that the learned potential PET-MAD proposed. Each functional has its own relaxations. Against measurements, the static permittivity of stress-free cells in r²SCAN+rVV10 had errors of −35 to +15% (9 values) in AlN and its alloys."], "members": [{"member": "n = 0 (Al48N48)", "r²SCAN+rVV10": 9.15, "r²SCAN": 9.17, "PBEsol": 9.79, "LDA": 9.53, "HSE06": 9.15}, {"member": "n = 2 (Al44Sr2Ge2N48)", "r²SCAN+rVV10": 10.26, "r²SCAN": 10.3, "PBEsol": 10.88, "LDA": 10.63, "HSE06": 10.17}, {"member": "n = 4 (Al40Sr4Ge4N48)", "r²SCAN+rVV10": 11.15, "r²SCAN": 11.24, "PBEsol": 11.79, "LDA": 11.5, "HSE06": 11.0}, {"member": "n = 6 (Al36Sr6Ge6N48)", "r²SCAN+rVV10": 10.47, "r²SCAN": 10.53, "PBEsol": 11.26, "LDA": 10.98, "HSE06": 10.36}, {"member": "n = 8 (Al32Sr8Ge8N48)", "note": "No value in r²SCAN+rVV10. It had 1 of its 24 columns turn over."}, {"member": "n = 12 (Al24Sr12Ge12N48)", "r²SCAN+rVV10": 12.87, "r²SCAN": 13.23, "PBEsol": 13.67, "LDA": 13.19, "HSE06": 12.97}], "agreement": {"margin": 0.05, "all methods": {"on_each_member's_sign": {"agree": 5, "disagree": 0}, "on_each_pair's_order": {"agree": 10, "disagree": 0}}, "r²SCAN against r²SCAN+rVV10": {"on_each_member's_sign": {"agree": 5, "disagree": 0}, "on_each_pair's_order": {"agree": 10, "disagree": 0}, "mean_difference": 0.114, "mean_absolute_difference_as_percent_of_the_mean_size": 1.1, "mean_absolute_difference_in_changes_between_members_as_percent_of_their_mean_size": 8.8}, "PBEsol against r²SCAN+rVV10": {"on_each_member's_sign": {"agree": 5, "disagree": 0}, "on_each_pair's_order": {"agree": 10, "disagree": 0}, "mean_difference": 0.698, "mean_absolute_difference_as_percent_of_the_mean_size": 6.5, "mean_absolute_difference_in_changes_between_members_as_percent_of_their_mean_size": 6.1}, "LDA against r²SCAN+rVV10": {"on_each_member's_sign": {"agree": 5, "disagree": 0}, "on_each_pair's_order": {"agree": 10, "disagree": 0}, "mean_difference": 0.386, "mean_absolute_difference_as_percent_of_the_mean_size": 3.6, "mean_absolute_difference_in_changes_between_members_as_percent_of_their_mean_size": 4.9}, "HSE06 against r²SCAN+rVV10": {"on_each_member's_sign": {"agree": 5, "disagree": 0}, "on_each_pair's_order": {"agree": 10, "disagree": 0}, "mean_difference": -0.05, "mean_absolute_difference_as_percent_of_the_mean_size": 0.8, "mean_absolute_difference_in_changes_between_members_as_percent_of_their_mean_size": 7.3}}}, {"quantity": "the wurtzite phase's e33, in C/m²", "methods_and_checks": ["DFT, for one domain at 0 K, from structures that the learned potential PET-MAD proposed. Each functional has its own relaxations. Against measurements, the constants e of stress-free cells in r²SCAN+rVV10 had errors of −13 to +24% (14 values) in AlN and its alloys."], "members": [{"member": "n = 0 (Al48N48)", "r²SCAN+rVV10": 1.51, "r²SCAN": 1.46, "PBEsol": 1.59, "LDA": 1.64, "HSE06": 1.53}, {"member": "n = 2 (Al44Sr2Ge2N48)", "r²SCAN+rVV10": 1.49, "r²SCAN": 1.45, "PBEsol": 1.55, "LDA": 1.61, "HSE06": 1.5}, {"member": "n = 4 (Al40Sr4Ge4N48)", "r²SCAN+rVV10": 1.32, "r²SCAN": 1.28, "PBEsol": 1.39, "LDA": 1.46, "HSE06": 1.32}, {"member": "n = 6 (Al36Sr6Ge6N48)", "r²SCAN+rVV10": 1.14, "r²SCAN": 1.1, "PBEsol": 1.23, "LDA": 1.29, "HSE06": 1.14}, {"member": "n = 8 (Al32Sr8Ge8N48)", "note": "No value in r²SCAN+rVV10. It had 1 of its 24 columns turn over."}, {"member": "n = 12 (Al24Sr12Ge12N48)", "r²SCAN+rVV10": 0.73, "r²SCAN": 0.62, "PBEsol": 0.86, "LDA": 0.93, "HSE06": 0.65}], "agreement": {"margin": 0.015, "all methods": {"on_each_member's_sign": {"agree": 5, "disagree": 0}, "on_each_pair's_order": {"agree": 9, "disagree": 0, "too_close_to_tell": 1}}, "r²SCAN against r²SCAN+rVV10": {"on_each_member's_sign": {"agree": 5, "disagree": 0}, "on_each_pair's_order": {"agree": 9, "disagree": 0, "too_close_to_tell": 1}, "mean_difference": -0.056, "mean_absolute_difference_as_percent_of_the_mean_size": 4.5, "mean_absolute_difference_in_changes_between_members_as_percent_of_their_mean_size": 7.9}, "PBEsol against r²SCAN+rVV10": {"on_each_member's_sign": {"agree": 5, "disagree": 0}, "on_each_pair's_order": {"agree": 10, "disagree": 0}, "mean_difference": 0.086, "mean_absolute_difference_as_percent_of_the_mean_size": 6.9, "mean_absolute_difference_in_changes_between_members_as_percent_of_their_mean_size": 8.4}, "LDA against r²SCAN+rVV10": {"on_each_member's_sign": {"agree": 5, "disagree": 0}, "on_each_pair's_order": {"agree": 10, "disagree": 0}, "mean_difference": 0.148, "mean_absolute_difference_as_percent_of_the_mean_size": 12.0, "mean_absolute_difference_in_changes_between_members_as_percent_of_their_mean_size": 9.4}, "HSE06 against r²SCAN+rVV10": {"on_each_member's_sign": {"agree": 5, "disagree": 0}, "on_each_pair's_order": {"agree": 10, "disagree": 0}, "mean_difference": -0.01, "mean_absolute_difference_as_percent_of_the_mean_size": 1.8, "mean_absolute_difference_in_changes_between_members_as_percent_of_their_mean_size": 11.0}}}, {"quantity": "the wurtzite phase's d33 with its plane clamped, in pm/V", "methods_and_checks": ["DFT, for one domain at 0 K, from structures that the learned potential PET-MAD proposed. Each functional has its own relaxations. Against measurements, the constants d of stress-free cells in r²SCAN+rVV10 had errors of −22 to +28% (9 values) in AlN and its alloys."], "members": [{"member": "n = 0 (Al48N48)", "r²SCAN+rVV10": 3.92, "r²SCAN": 3.81, "PBEsol": 4.48, "LDA": 4.43, "HSE06": 4.02}, {"member": "n = 2 (Al44Sr2Ge2N48)", "r²SCAN+rVV10": 4.16, "r²SCAN": 4.05, "PBEsol": 4.68, "LDA": 4.66, "HSE06": 4.22}, {"member": "n = 4 (Al40Sr4Ge4N48)", "r²SCAN+rVV10": 3.98, "r²SCAN": 3.87, "PBEsol": 4.54, "LDA": 4.51, "HSE06": 4.0}, {"member": "n = 6 (Al36Sr6Ge6N48)", "r²SCAN+rVV10": 3.68, "r²SCAN": 3.58, "PBEsol": 4.24, "LDA": 4.22, "HSE06": 3.7}, {"member": "n = 8 (Al32Sr8Ge8N48)", "note": "No value in r²SCAN+rVV10. It had 1 of its 24 columns turn over."}, {"member": "n = 12 (Al24Sr12Ge12N48)", "r²SCAN+rVV10": 2.9, "r²SCAN": 2.52, "PBEsol": 3.68, "LDA": 3.74, "HSE06": 2.6}], "agreement": {"margin": 0.05, "all methods": {"on_each_member's_sign": {"agree": 5, "disagree": 0}, "on_each_pair's_order": {"agree": 9, "disagree": 0, "too_close_to_tell": 1}}, "r²SCAN against r²SCAN+rVV10": {"on_each_member's_sign": {"agree": 5, "disagree": 0}, "on_each_pair's_order": {"agree": 10, "disagree": 0}, "mean_difference": -0.162, "mean_absolute_difference_as_percent_of_the_mean_size": 4.3, "mean_absolute_difference_in_changes_between_members_as_percent_of_their_mean_size": 19.9}, "PBEsol against r²SCAN+rVV10": {"on_each_member's_sign": {"agree": 5, "disagree": 0}, "on_each_pair's_order": {"agree": 10, "disagree": 0}, "mean_difference": 0.596, "mean_absolute_difference_as_percent_of_the_mean_size": 16.0, "mean_absolute_difference_in_changes_between_members_as_percent_of_their_mean_size": 18.4}, "LDA against r²SCAN+rVV10": {"on_each_member's_sign": {"agree": 5, "disagree": 0}, "on_each_pair's_order": {"agree": 10, "disagree": 0}, "mean_difference": 0.584, "mean_absolute_difference_as_percent_of_the_mean_size": 15.7, "mean_absolute_difference_in_changes_between_members_as_percent_of_their_mean_size": 25.2}, "HSE06 against r²SCAN+rVV10": {"on_each_member's_sign": {"agree": 5, "disagree": 0}, "on_each_pair's_order": {"agree": 9, "disagree": 0, "too_close_to_tell": 1}, "mean_difference": -0.02, "mean_absolute_difference_as_percent_of_the_mean_size": 2.7, "mean_absolute_difference_in_changes_between_members_as_percent_of_their_mean_size": 29.8}}}, {"quantity": "the wurtzite phase's thickness coupling kt², in %", "methods_and_checks": ["DFT, for one domain at 0 K, from structures that the learned potential PET-MAD proposed. Each functional has its own relaxations. Against measurements, the coupling of stress-free cells in r²SCAN+rVV10 had errors of −4 to +94% (7 values) in AlN and its alloys."], "members": [{"member": "n = 0 (Al48N48)", "r²SCAN+rVV10": 6.8, "r²SCAN": 6.4, "PBEsol": 7.6, "LDA": 7.9, "HSE06": 7.1}, {"member": "n = 2 (Al44Sr2Ge2N48)", "r²SCAN+rVV10": 6.4, "r²SCAN": 6.0, "PBEsol": 7.0, "LDA": 7.4, "HSE06": 6.6}, {"member": "n = 4 (Al40Sr4Ge4N48)", "r²SCAN+rVV10": 5.1, "r²SCAN": 4.7, "PBEsol": 5.7, "LDA": 6.1, "HSE06": 5.1}, {"member": "n = 6 (Al36Sr6Ge6N48)", "r²SCAN+rVV10": 4.4, "r²SCAN": 4.1, "PBEsol": 5.0, "LDA": 5.3, "HSE06": 4.4}, {"member": "n = 8 (Al32Sr8Ge8N48)", "note": "No value in r²SCAN+rVV10. It had 1 of its 24 columns turn over."}, {"member": "n = 12 (Al24Sr12Ge12N48)", "r²SCAN+rVV10": 1.8, "r²SCAN": 1.3, "PBEsol": 2.5, "LDA": 2.9, "HSE06": 1.4}], "agreement": {"margin": 0.15, "all methods": {"on_each_member's_sign": {"agree": 5, "disagree": 0}, "on_each_pair's_order": {"agree": 10, "disagree": 0}}, "r²SCAN against r²SCAN+rVV10": {"on_each_member's_sign": {"agree": 5, "disagree": 0}, "on_each_pair's_order": {"agree": 10, "disagree": 0}, "mean_difference": -0.4, "mean_absolute_difference_as_percent_of_the_mean_size": 8.2, "mean_absolute_difference_in_changes_between_members_as_percent_of_their_mean_size": 3.3}, "PBEsol against r²SCAN+rVV10": {"on_each_member's_sign": {"agree": 5, "disagree": 0}, "on_each_pair's_order": {"agree": 10, "disagree": 0}, "mean_difference": 0.66, "mean_absolute_difference_as_percent_of_the_mean_size": 13.5, "mean_absolute_difference_in_changes_between_members_as_percent_of_their_mean_size": 4.2}, "LDA against r²SCAN+rVV10": {"on_each_member's_sign": {"agree": 5, "disagree": 0}, "on_each_pair's_order": {"agree": 10, "disagree": 0}, "mean_difference": 1.02, "mean_absolute_difference_as_percent_of_the_mean_size": 20.8, "mean_absolute_difference_in_changes_between_members_as_percent_of_their_mean_size": 4.2}, "HSE06 against r²SCAN+rVV10": {"on_each_member's_sign": {"agree": 5, "disagree": 0}, "on_each_pair's_order": {"agree": 10, "disagree": 0}, "mean_difference": 0.02, "mean_absolute_difference_as_percent_of_the_mean_size": 3.7, "mean_absolute_difference_in_changes_between_members_as_percent_of_their_mean_size": 13.3}}}, {"quantity": "the wurtzite phase's C33, in GPa", "methods_and_checks": ["DFT, for one domain at 0 K, from structures that the learned potential PET-MAD proposed. Each functional has its own relaxations. Against measurements, the stiffness of stress-free cells in r²SCAN+rVV10 had errors of −16 to +14% (19 values) in AlN and its alloys."], "members": [{"member": "n = 0 (Al48N48)", "r²SCAN+rVV10": 384.0, "r²SCAN": 384.0, "PBEsol": 354.0, "LDA": 371.0, "HSE06": 381.0}, {"member": "n = 2 (Al44Sr2Ge2N48)", "r²SCAN+rVV10": 358.0, "r²SCAN": 357.0, "PBEsol": 330.0, "LDA": 346.0, "HSE06": 355.0}, {"member": "n = 4 (Al40Sr4Ge4N48)", "r²SCAN+rVV10": 331.0, "r²SCAN": 329.0, "PBEsol": 307.0, "LDA": 323.0, "HSE06": 329.0}, {"member": "n = 6 (Al36Sr6Ge6N48)", "r²SCAN+rVV10": 311.0, "r²SCAN": 307.0, "PBEsol": 289.0, "LDA": 305.0, "HSE06": 308.0}, {"member": "n = 8 (Al32Sr8Ge8N48)", "note": "No value in r²SCAN+rVV10. It had 1 of its 24 columns turn over."}, {"member": "n = 12 (Al24Sr12Ge12N48)", "r²SCAN+rVV10": 251.0, "r²SCAN": 247.0, "PBEsol": 234.0, "LDA": 248.0, "HSE06": 249.0}], "agreement": {"margin": 1.5, "all methods": {"on_each_member's_sign": {"agree": 5, "disagree": 0}, "on_each_pair's_order": {"agree": 10, "disagree": 0}}, "r²SCAN against r²SCAN+rVV10": {"on_each_member's_sign": {"agree": 5, "disagree": 0}, "on_each_pair's_order": {"agree": 10, "disagree": 0}, "mean_difference": -2.2, "mean_absolute_difference_as_percent_of_the_mean_size": 0.7, "mean_absolute_difference_in_changes_between_members_as_percent_of_their_mean_size": 3.5}, "PBEsol against r²SCAN+rVV10": {"on_each_member's_sign": {"agree": 5, "disagree": 0}, "on_each_pair's_order": {"agree": 10, "disagree": 0}, "mean_difference": -24.2, "mean_absolute_difference_as_percent_of_the_mean_size": 7.4, "mean_absolute_difference_in_changes_between_members_as_percent_of_their_mean_size": 10.2}, "LDA against r²SCAN+rVV10": {"on_each_member's_sign": {"agree": 5, "disagree": 0}, "on_each_pair's_order": {"agree": 10, "disagree": 0}, "mean_difference": -8.4, "mean_absolute_difference_as_percent_of_the_mean_size": 2.6, "mean_absolute_difference_in_changes_between_members_as_percent_of_their_mean_size": 8.3}, "HSE06 against r²SCAN+rVV10": {"on_each_member's_sign": {"agree": 5, "disagree": 0}, "on_each_pair's_order": {"agree": 10, "disagree": 0}, "mean_difference": -2.6, "mean_absolute_difference_as_percent_of_the_mean_size": 0.8, "mean_absolute_difference_in_changes_between_members_as_percent_of_their_mean_size": 1.0}}}]}